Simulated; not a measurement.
{"formula": "Y4Rh3Si", "space_group": "Pmm2", "property": "relaxed structure and formation energy", "method": {"name": "r²SCAN", "program": "dft", "known_error": "On alloys and other crystals with few anions or none in our tests, it missed measured formation enthalpies by 0.05 eV per atom and volumes by 1.5% on average. Its competing phases and elements may have used any of our builds. Put on one zero, their energies agreed within 0.13 meV per atom in nine of ten, but about one magnetic run in fifty ended in another state."}, "notes": ["A learned potential took the relaxation's first steps, and DFT finished it. No distortion of lower symmetry was looked for, except any that an order of spins or orbitals brings, so the crystal may be unstable against one.", "The hull is built from a list of measured and predicted phases of these elements, in the same method. Most of those were relaxed by a learned potential and then loosely by DFT, which in a few left the potential's cell as it was.", "In our tests the cohesive energies of 22 transition metals missed by 0.4 eV per atom on average, and a compound carries its elements' errors in proportion.", "The states at the Fermi level are averaged over about 0.1 eV.", "A label such as Y1 counts that element's sites, in the structure's order.", "The formation energy is relative to hcp Y (ferromagnetic in r²SCAN, unlike the real metal; the moments lower that metal by about 40 meV per Y atom), fcc Rh and diamond Si.", "Our list of phases has no other structure of this formula, so none was compared."], "structure": {"cell": {"a": 3.927, "b": 4.116, "c": 10.657}, "sites": [["Y", "1a", 0, 0, 0], ["Y", "1b", 0, 0.5, 0.2899], ["Y", "1c", 0.5, 0, 0.504], ["Y", "1d", 0.5, 0.5, 0.7816], ["Rh", "1a", 0, 0, 0.7304], ["Rh", "1b", 0, 0.5, 0.5597], ["Rh", "1c", 0.5, 0, 0.2109], ["Si", "1d", 0.5, 0.5, 0.0764]], "relaxed_in": "r²SCAN", "before_relaxation": {"source": "a calculated one from the Alexandria database", "space_group": "Pmm2", "cell": {"a": 3.923, "b": 4.173, "c": 10.648}, "sites": [["Y", "1a", 0, 0, 0], ["Y", "1b", 0, 0.5, 0.2903], ["Y", "1c", 0.5, 0, 0.5035], ["Y", "1d", 0.5, 0.5, 0.7828], ["Rh", "1a", 0, 0, 0.7308], ["Rh", "1b", 0, 0.5, 0.5594], ["Rh", "1c", 0.5, 0, 0.2109], ["Si", "1d", 0.5, 0.5, 0.0758]]}}, "values": {"formation_energy_eV_per_atom": -0.845, "energy_above_hull_meV_per_atom": 60, "cohesive_energy_eV_per_atom": 5.53, "band_gap_eV": 0.0, "states_at_fermi_level_per_eV_per_atom": 0.52, "unenhanced_sommerfeld_coefficient_mJ_per_K2_per_mol_of_atoms": 1.22, "density_g_per_cm3": 6.67, "volume_Å3_per_atom": 21.54, "magnetic_order": "none", "dimensions_of_bonding": 3, "is_polar": true, "nearest_neighbours_Å": {"Rh–Si": 2.51, "Rh–Rh": 2.75, "Y–Rh": 2.87}, "neighbours": {"Y1": "3 Rh (1 at 2.87 and 2 at 2.98 Å), 4 Si at 2.96 Å and 6 Y (4 at 3.68 and 2 at 3.71 Å)", "Y2": "5 Rh (1 at 2.88 and 4 at 2.97 Å), 2 Si at 3.01 Å and 6 Y (4 at 3.65 and 2 at 3.71 Å)", "Y3": "7 Rh (4 at 2.91, 2 at 3.11 and 1 at 3.12 Å) and 6 Y (2 at 3.60 and 4 at 3.65 Å)", "Y4": "6 Rh (4 at 2.90 and 2 at 3.07 Å), 1 Si at 3.14 Å and 6 Y (2 at 3.60 and 4 at 3.68 Å)", "Rh1 and Rh2": "2 Rh at 2.75 Å and 7 Y at 2.87 to 3.11 Å", "Rh3": "2 Si at 2.51 Å (110° apart) and 7 Y (4 at 2.97, 2 at 2.98 and 1 at 3.12 Å)", "Si": "2 Rh at 2.51 Å (110° apart) and 7 Y (4 at 2.96, 2 at 3.01 and 1 at 3.14 Å)"}, "shortest_distances_of_other_pairs_Å": {"Si–Si": 3.93}, "lowest_mixture_of_other_formulas": [{"formula": "Y5Rh3", "space_group": "P4/ncc", "share_of_atoms": 0.5, "formation_energy_eV_per_atom": -0.737, "structure_is_by_analogy": true}, {"formula": "Y4Rh4Si3", "space_group": "C2/c", "share_of_atoms": 0.458, "formation_energy_eV_per_atom": -1.093, "structure_is_by_analogy": true}, {"formula": "YRh", "space_group": "Pm-3m", "share_of_atoms": 0.042, "formation_energy_eV_per_atom": -0.874, "structure_is_from": "the Materials Project"}], "energy_above_that_mixture_meV_per_atom": 60}, "notes_on_the_results": {"notes": ["No lower state came from starting with parallel spins."]}, "run_times": {"relaxation_and_ground_state": ["The learned potential PET-MAD, first guess at the structure, which DFT may not use (8 atoms): 16 s on 4 vCPUs (AMD EPYC).", "r²SCAN single point, 5 runs (8 atoms): from 9 s (196 k-points, light settings) to 18 s (60 k-points, spin-polarised) on 4 vCPUs (AMD EPYC), summing to 77 s.", "r²SCAN relaxation (8 atoms, 240 k-points, 7 steps): 11 s on 16 vCPUs (AMD EPYC).", "r²SCAN single point with band energies (8 atoms, 270 k-points, bands at 243 k-points): 12 s on 16 vCPUs (AMD EPYC).", "Together these used 12 vCPU-minutes."]}}